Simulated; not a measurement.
{"property": "hyperfine couplings of a paramagnetic defect, as ESR and ENDOR would see them", "host": "rock-salt MgO", "formula": "MgO", "defect": "Al on a site of Mg next to N on a site of O", "symbol": "Al_Mg–N_O", "charge": 1, "spin_S": "1/2", "method": "Every coupling is calculated by DFT, and not measured, in the plane-wave PAW program VASP 6.6.1 (a patched build), with the tensors as in Szász, Hornos, Marsman and Gali (Phys. Rev. B 88, 075202). Each is under its method's name: the screened hybrid HSE06; DD-PBE0, an unscreened hybrid with a share of 1/ε∞ = 0.333 of exact exchange (with ε∞ from r²SCAN in our DFT code); the meta-GGA r²SCAN; or the GGA PBEsol. With less exact exchange a trapped carrier tends to spread further. The cell has 160 sites, on r²SCAN's lattice from our DFT code, with the Γ point alone, a cutoff of 405 eV and the PAW files Al_GW, Mg_pv, N and O. The starting structure and the spin came from an earlier search over sites, shapes and spins, in r²SCAN and HSE06 in our DFT code. HSE06 relaxed it at that spin, aiming at forces under 0.05 eV/Å. Each method was then made self-consistent at that one structure and spin, from HSE06's orbitals. The contact term includes VASP's perturbative term for the core's polarisation at N and O, which VASP finds with a GGA's potential in every method. It leaves out the frozen core's polarisation at Al and Mg. The calculation is scalar-relativistic, with no spin–orbit coupling, and so has no g shift and no orbital term. It has no vibrations either. Nuclear spins, moments and abundances are from EasySpin's table, after Stone (IAEA INDC(NDS)-0658 and 0650).", "lab_check": "For nuclei other than transition-metal guests' own, the method passed its check against 73 measured couplings of 45 centres: HSE06's median error in a coupling's size was 7%, with 65 within 30%. DD-PBE0's was 7%, r²SCAN's 10% and PBEsol's 19%. HSE06's median error in 16 measured quadrupole couplings' sizes was 8%, and 58 of 71 centres had the point group of their source's model. Signs weren't checked, and many of the measured values were read from abstracts or from others' tables. Another 8 measured centres have no finished calculation.", "known_error": "In tests in HSE06 on a few centres, the largest coupling of the atom with the most spin changed by up to 7% in a cell twice as large (5 centres, in SiC, AlN, Si₃N₄ and HfO₂), by up to 3% with a higher cutoff and finer grids (9 centres), and by under 1% when relaxed further (10). In the first two of those tests, weaker couplings changed by up to 11% and 6%. All of those were at the Γ point. For five more centres in smaller cells of InGaZnO₄, In₂O₃ and ZnO, three of them at a mean-value point, the higher cutoff and finer grids changed none by over 4%. In narrower gaps the spin reaches further, and the errors are larger: for Se⁺ in Si, in PBEsol, 512 sites on a mesh changed the nearest Si's coupling by about 20%, and a weaker one by over a factor of two. Each PAW file was tested on a few small radicals or free ions, against all-electron X2C in PySCF in the same functional, with the coupling's operator by our own code. Each isotope below has VASP's error in a for the worst test with s-like spin, and for the worst with pure p or d spin, whose a comes from polarisation alone, where there was such a test. Those errors are percentages of the all-electron HSE06 value, and a positive one lies on the side away from zero. With p or d spin, much of r²SCAN's and PBEsol's difference from HSE06 in a is this error in the core's treatment, so b and the atoms' spins compare the functionals more fairly. The field gradients weren't tested in that way. Quadrupole couplings of B, Zn, Ga, Ge and In may be somewhat off. Searching 61 defects again, with three times the random moves, found a lower state at 7 of their 183 stable charges (4%).", "definitions": "Couplings are for H = S·A·I, with the state's whole spin S, and include the sign of the isotope's magnetic moment. The isotropic part a is the contact term. The axial part b is half of the dipolar principal value of largest size, so an axial tensor has a + 2b along its axis and a − b across it. At g = 2, 28.0 MHz splits a line by 1 mT. Vzz is the electric field gradient's principal value of largest size, and η is |Vxx − Vyy|/|Vzz|. In the methods other than HSE06, b and Vzz are from the principal values whose axes lie nearest to HSE06's. An atom's spin is the net spin, in electrons, of all the space that is nearer to it than to any other atom, so a vacancy's is shared among its neighbours. The parts by angular momentum are those within its PAW sphere, which misses much of a diffuse orbital and can take in some of a neighbour's. Places are in Å from the defect's middle. They and the axes are in the Cartesian frame of the primitive cell below. A small v is a vacancy.", "notes": ["The quadrupole coupling of Al may be somewhat too small, through its PAW file."], "structure_in_HSE06": {"in_words": "One Al lies on a 6-fold site of Mg, with 5 O at 1.95 to 1.99 Å and 1 N at 1.98 Å. One N lies on a 6-fold site of O, with 1 Al at 1.98 Å and 5 Mg at 2.15 to 2.24 Å. Those two atoms are 1.98 Å apart.", "atoms_as_element_x_y_z_spin": ["Al -0.99 0.00 0.00 -0.01", "N 0.99 0.00 0.00 0.78", "O -2.94 0.00 0.00 0.00", "O -0.99 -1.99 0.00 0.01", "O -0.99 0.00 1.99 0.01", "O -0.99 1.99 0.00 0.01", "O -0.99 0.00 -1.99 0.01", "Mg 1.13 -0.04 -2.15 0.02", "Mg 1.13 0.04 2.15 0.02", "Mg 1.14 2.15 0.04 0.02", "Mg 1.13 -2.15 -0.04 0.02", "Mg 3.23 0.00 0.00 0.00", "O 1.12 2.07 -2.07 0.04", "O 1.12 -2.07 2.07 0.04"]}, "spin_on_all_atoms_by_element": {"HSE06": {"Al": -0.01, "Mg": 0.06, "N": 0.78, "O": 0.16}, "DD-PBE0": {"Al": -0.01, "Mg": 0.06, "N": 0.8, "O": 0.14}, "r²SCAN": {"Al": -0.01, "Mg": 0.05, "N": 0.76, "O": 0.2}, "PBEsol": {"Al": 0.0, "Mg": 0.05, "N": 0.68, "O": 0.28}}, "isotopes": {"¹⁴N": {"I": "1", "γ/2π_MHz/T": 3.078, "Q_barn": 0.02044, "natural_abundance_percent": 99.632, "tests_on_radicals": {"with s-like spin": {"all_electron_a_in_HSE06_MHz": 127, "VASP's_error_percent": {"HSE06": 2, "r²SCAN": 13, "PBEsol": 5}}, "with pure p spin": {"all_electron_a_in_HSE06_MHz": 26.2, "VASP's_error_percent": {"HSE06": 6, "r²SCAN": 67, "PBEsol": 22}}, "VASP's_error_in_b_in_HSE06_percent": 3}}, "²⁷Al": {"I": "5/2", "γ/2π_MHz/T": 11.103, "Q_barn": 0.1466, "natural_abundance_percent": 100.0, "tests_on_radicals": {"with s-like spin": {"all_electron_a_in_HSE06_MHz": 640, "VASP's_error_percent": {"HSE06": -1, "r²SCAN": -5, "PBEsol": 0}}, "with pure p spin": {"all_electron_a_in_HSE06_MHz": -118, "VASP's_error_percent": {"HSE06": 4, "r²SCAN": 11, "PBEsol": -4}}, "VASP's_error_in_b_in_HSE06_percent": 0}}, "¹⁷O": {"I": "5/2", "γ/2π_MHz/T": -5.774, "Q_barn": -0.0256, "natural_abundance_percent": 0.038, "tests_on_radicals": {"with s-like spin": {"all_electron_a_in_HSE06_MHz": -275, "VASP's_error_percent": {"HSE06": 3, "r²SCAN": 15, "PBEsol": 6}}, "with pure p spin": {"all_electron_a_in_HSE06_MHz": -58.8, "VASP's_error_percent": {"HSE06": 5, "r²SCAN": 69, "PBEsol": 19}}, "VASP's_error_in_b_in_HSE06_percent": 2}}, "²⁵Mg": {"I": "5/2", "γ/2π_MHz/T": -2.608, "Q_barn": 0.199, "natural_abundance_percent": 10.0, "tests_on_radicals": {"with s-like spin": {"all_electron_a_in_HSE06_MHz": -177, "VASP's_error_percent": {"HSE06": 0, "r²SCAN": -6, "PBEsol": 0}}, "VASP's_error_in_b_in_HSE06_percent": 1}}}, "about_the_shells": "No symmetry was imposed on the runs. The approximate point group has those of the crystal's operations that keep the nearby atoms within 0.07 Å (0.2 Å in a flexible network, if its bonds match), and the main spins and their couplings within 15%, in HSE06 or on a mesh if one was run. Spins and tensors are averaged over it, since the supercell and its k-point often have less symmetry than the defect. Where they split like nuclei by more than that, the group found is too low. A shell is the nuclei of one element that lie about as far from the defect's middle and whose principal values match within about 5% of the largest, by symmetry or by chance. Its values are their mean, and its place, neighbours and axis are those of one of them. Only the defect's own atoms, those with the most spin and the most strongly coupled are given, and none that lies nearly as close to the defect's image in the next cell. The values are for one frozen structure, whose spin can be gathered on fewer atoms than ESR finds. A real centre that hops or tunnels between like distortions shows their average, and one on another of the host's sites may differ.", "approximate_point_group": "C2v", "shells": [{"nucleus": "¹⁴N", "count": 1, "role": "the defect's own and the one with the most spin in HSE06", "place_Å": "0.99 0.00 0.00", "neighbours": "1 Al at 1.98 Å and 5 Mg at 2.15 to 2.24 Å", "spin_on_each_atom": {"HSE06": 0.78, "DD-PBE0": 0.799, "r²SCAN": 0.756, "PBEsol": 0.675}, "spin_in_its_sphere_in_HSE06": {"s": 0.015, "p": 0.504}, "isotropic_a_MHz": {"HSE06": 13.8, "DD-PBE0": 14.6, "r²SCAN": 36.3, "PBEsol": 12.7}, "core's_part_of_a_in_HSE06_MHz": -35.3, "axial_b_MHz": {"HSE06": 35.9, "DD-PBE0": 36.5, "r²SCAN": 35.4, "PBEsol": 30.9}, "principal_values_in_HSE06_MHz": [85.6, -22.2, -21.9], "axis_of_b_in_HSE06": "0.00 0.71 -0.71", "quadrupole_coupling_eQVzz/h_MHz": {"HSE06": 6.51, "DD-PBE0": 6.64, "r²SCAN": 6.32, "PBEsol": 5.59}, "η_in_HSE06": 0.18}, {"nucleus": "²⁷Al", "count": 1, "role": "the defect's own", "place_Å": "-0.99 0.00 0.00", "from_the_nearest_atom_with_the_most_spin_Å": 1.98, "neighbours": "5 O at 1.95 to 1.99 Å and 1 N at 1.98 Å", "spin_on_each_atom": {"HSE06": -0.005, "DD-PBE0": -0.005, "r²SCAN": -0.007, "PBEsol": -0.004}, "spin_in_its_sphere_in_HSE06": {"s": -0.003, "p": -0.005}, "isotropic_a_MHz": {"HSE06": -26.0, "DD-PBE0": -26.8, "r²SCAN": -26.1, "PBEsol": -24.2}, "axial_b_MHz": {"HSE06": 0.65, "DD-PBE0": 0.62, "r²SCAN": 0.48, "PBEsol": 0.58}, "principal_values_in_HSE06_MHz": [-26.7, -26.5, -24.7], "axis_of_b_in_HSE06": "1.00 0.00 0.00", "quadrupole_coupling_eQVzz/h_MHz": {"HSE06": -5.65, "DD-PBE0": -5.65, "r²SCAN": -5.64, "PBEsol": -5.83}, "η_in_HSE06": 0.01}, {"nucleus": "¹⁷O", "count": 2, "place_Å": "1.12 2.07 -2.07", "from_the_nearest_atom_with_the_most_spin_Å": 2.93, "neighbours": "6 Mg at 2.10 to 2.14 Å", "spin_on_each_atom": {"HSE06": 0.043, "DD-PBE0": 0.039, "r²SCAN": 0.05, "PBEsol": 0.064}, "spin_in_its_sphere_in_HSE06": {"s": 0.002, "p": 0.038}, "isotropic_a_MHz": {"HSE06": -11.0, "DD-PBE0": -11.8, "r²SCAN": -13.2, "PBEsol": -7.51}, "core's_part_of_a_in_HSE06_MHz": 6.23, "axial_b_MHz": {"HSE06": -7.67, "DD-PBE0": -7.02, "r²SCAN": -8.75, "PBEsol": -10.3}, "principal_values_in_HSE06_MHz": [-26.3, -3.35, -3.34], "axis_of_b_in_HSE06": "-0.02 -0.71 0.71", "quadrupole_coupling_eQVzz/h_MHz": {"HSE06": -0.81, "DD-PBE0": -0.73, "r²SCAN": -0.9, "PBEsol": -1.11}, "η_in_HSE06": 0.31}, {"nucleus": "¹⁷O", "count": 4, "place_Å": "-0.99 0.00 1.99", "from_the_nearest_atom_with_the_most_spin_Å": 2.81, "neighbours": "1 Al at 1.99 Å and 5 Mg at 2.10 to 2.24 Å", "spin_on_each_atom": {"HSE06": 0.012, "DD-PBE0": 0.011, "r²SCAN": 0.014, "PBEsol": 0.018}, "spin_in_its_sphere_in_HSE06": {"p": 0.011}, "isotropic_a_MHz": {"HSE06": -1.85, "DD-PBE0": -2.1, "r²SCAN": -2.21, "PBEsol": -0.7}, "core's_part_of_a_in_HSE06_MHz": 1.82, "axial_b_MHz": {"HSE06": -2.57, "DD-PBE0": -2.38, "r²SCAN": -2.9, "PBEsol": -3.33}, "principal_values_in_HSE06_MHz": [-7.0, 0.74, 0.69], "axis_of_b_in_HSE06": "0.79 -0.08 -0.61", "quadrupole_coupling_eQVzz/h_MHz": {"HSE06": -1.61, "DD-PBE0": -1.62, "r²SCAN": -1.58, "PBEsol": -1.52}, "η_in_HSE06": 0.06}, {"nucleus": "²⁵Mg", "count": 4, "place_Å": "1.13 0.04 2.15", "from_the_nearest_atom_with_the_most_spin_Å": 2.16, "neighbours": "5 O at 2.05 to 2.13 Å and 1 N at 2.16 Å", "spin_on_each_atom": {"HSE06": 0.016, "DD-PBE0": 0.016, "r²SCAN": 0.014, "PBEsol": 0.013}, "spin_in_its_sphere_in_HSE06": {"p": 0.003, "d": 0.002}, "isotropic_a_MHz": {"HSE06": -0.78, "DD-PBE0": -1.13, "r²SCAN": -0.25, "PBEsol": -0.02}, "axial_b_MHz": {"HSE06": -1.07, "DD-PBE0": -1.1, "r²SCAN": -1.03, "PBEsol": -0.87}, "principal_values_in_HSE06_MHz": [-2.91, 0.3, 0.28], "axis_of_b_in_HSE06": "0.05 0.10 0.99", "quadrupole_coupling_eQVzz/h_MHz": {"HSE06": 1.45, "DD-PBE0": 1.38, "r²SCAN": 1.64, "PBEsol": 1.76}, "η_in_HSE06": 0.74}, {"nucleus": "¹⁷O", "count": 4, "place_Å": "3.22 0.01 2.10", "from_the_nearest_atom_with_the_most_spin_Å": 3.06, "neighbours": "6 Mg at 2.09 to 2.11 Å", "spin_on_each_atom": {"HSE06": 0.005, "DD-PBE0": 0.004, "r²SCAN": 0.006, "PBEsol": 0.009}, "spin_in_its_sphere_in_HSE06": {"p": 0.005}, "isotropic_a_MHz": {"HSE06": -0.32, "DD-PBE0": -0.4, "r²SCAN": -0.46, "PBEsol": 0.15}, "core's_part_of_a_in_HSE06_MHz": 0.8, "axial_b_MHz": {"HSE06": -1.27, "DD-PBE0": -1.17, "r²SCAN": -1.47, "PBEsol": -1.79}, "principal_values_in_HSE06_MHz": [-2.86, 0.97, 0.95], "axis_of_b_in_HSE06": "0.75 0.05 0.66", "quadrupole_coupling_eQVzz/h_MHz": {"HSE06": 0.13, "DD-PBE0": 0.13, "r²SCAN": 0.13, "PBEsol": 0.14}, "η_in_HSE06": 0.25}, {"nucleus": "²⁵Mg", "count": 1, "place_Å": "3.23 0.00 0.00", "from_the_nearest_atom_with_the_most_spin_Å": 2.24, "neighbours": "5 O at 2.10 to 2.11 Å and 1 N at 2.24 Å", "spin_on_each_atom": {"HSE06": -0.003, "DD-PBE0": -0.003, "r²SCAN": -0.004, "PBEsol": -0.003}, "spin_in_its_sphere_in_HSE06": {"s": -0.001, "p": -0.001}, "isotropic_a_MHz": {"HSE06": 2.22, "DD-PBE0": 2.27, "r²SCAN": 2.26, "PBEsol": 2.13}, "axial_b_MHz": {"HSE06": -0.17, "DD-PBE0": -0.17, "r²SCAN": -0.12, "PBEsol": -0.15}, "principal_values_in_HSE06_MHz": [2.42, 2.36, 1.88], "axis_of_b_in_HSE06": "1.00 0.00 0.00", "quadrupole_coupling_eQVzz/h_MHz": {"HSE06": 0.9, "DD-PBE0": 0.96, "r²SCAN": 0.67, "PBEsol": 0.35}}, {"nucleus": "¹⁷O", "count": 2, "place_Å": "1.12 -2.13 -2.13", "from_the_nearest_atom_with_the_most_spin_Å": 3.01, "neighbours": "6 Mg at 2.08 to 2.11 Å", "spin_on_each_atom": {"HSE06": -0.002, "DD-PBE0": -0.002, "r²SCAN": -0.002, "PBEsol": -0.002}, "spin_in_its_sphere_in_HSE06": {"p": -0.001}, "isotropic_a_MHz": {"HSE06": 1.46, "DD-PBE0": 1.51, "r²SCAN": 1.76, "PBEsol": 1.44}, "core's_part_of_a_in_HSE06_MHz": -0.15, "axial_b_MHz": {"HSE06": -0.12, "DD-PBE0": -0.12, "r²SCAN": -0.07, "PBEsol": -0.12}, "principal_values_in_HSE06_MHz": [1.62, 1.55, 1.21], "axis_of_b_in_HSE06": "-0.10 0.70 0.70", "quadrupole_coupling_eQVzz/h_MHz": {"HSE06": 0.37, "DD-PBE0": 0.37, "r²SCAN": 0.4, "PBEsol": 0.42}, "η_in_HSE06": 0.09}], "agreement_between_methods": {"about": "Each is against HSE06. The overlap is 1 − Σ|s − s′|/Σ(|s| + |s′|) over all atoms, and is 1 where their spins are the same. The counts and the mean are over the shells above that have a principal value of 5 MHz or more in HSE06, and the mean is of the changes' sizes, in the principal value whose axis lies nearest to that of HSE06's largest.", "DD-PBE0": {"overlap_of_the_atoms'_spins": 0.98, "shells_with_the_same_sign_of_a": "4 of 4", "same_strongest_shell": true, "mean_change_in_the_largest_principal_value_percent": 2}, "r²SCAN": {"overlap_of_the_atoms'_spins": 0.97, "shells_with_the_same_sign_of_a": "4 of 4", "same_strongest_shell": true, "mean_change_in_the_largest_principal_value_percent": 14}, "PBEsol": {"overlap_of_the_atoms'_spins": 0.89, "shells_with_the_same_sign_of_a": "4 of 4", "same_strongest_shell": true, "mean_change_in_the_largest_principal_value_percent": 8}}, "host_crystal": {"space_group": "Fm-3m", "primitive_cell_Å": ["2.1019 -2.1019 0.0000", "-2.1019 0.0000 -2.1019", "2.1019 2.1019 0.0000"], "supercell_matrix": [[1, 4, 5], [-1, -2, 3], [3, -2, -1]], "nearest_image_Å": 12.6}, "run_times": ["a rough start in PBEsol or PBEsol+U, an HSE06 relaxation, and the couplings in HSE06 and then in the three other methods, in VASP (160 atoms): 3,810 s on 16 vCPUs (AMD EPYC)."]}